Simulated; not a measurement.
{"formula": "CePuPBr2", "space_group": "P3m1", "property": "magnetic ground state among collinear orders", "method": {"name": "r²SCAN+rVV10", "program": "dft", "known_error": "On compounds of Ce, Yb and the actinides in our tests, it told rightly whether a magnet has a net moment or is an antiferromagnet in 29 of 41, and gave moments to 30 of 43 that have no magnetic order."}, "notes": ["The moments are spins alone, and a site's is that within a sphere whose radius is about 0.4 of its atom's shortest bond.", "The values with spin–orbit coupling rest on a further run, with no atom moved and the spins started along c. All the others leave it out. A small change in Ce's spin doesn't show that the coupling matters little.", "The polarisation is averaged over about 0.1 eV.", "r²SCAN leaves the 4f electron of trivalent Ce at the Fermi level, which can make an insulator a metal. A partly filled 4f shell has several states in r²SCAN, and a calculation can end in one that is up to 0.1 eV per atom above the lowest.", "A partly filled 5f shell has several states in r²SCAN, and a calculation can end in one that is up to 0.1 eV per atom above the lowest, with another gap and another ranking of the magnetic orders. In our tests, r²SCAN's volumes for metals with moments on plutonium ran from 6% too small to 10% too large.", "The moments on plutonium are the spins alone, without the orbital moment, which opposes the spin and is usually as large or larger. The real moments on plutonium, and their order, may be quite different, and in many such metals they vanish. With five 5f electrons plutonium's real moment is about 1 μB at most, and with six it is zero, so a larger spin here doesn't mean a larger real moment.", "DFT can miss strong correlation in the 5f bands of plutonium, so the real states at the Fermi level may be quite different.", "Without a U, r²SCAN+rVV10 can turn an insulating oxide or halide with moments into a metal.", "r²SCAN+rVV10 can give a metal moments that are too large, or that the real one lacks, and can choose the wrong order.", "The moment on Ce is the spin alone, without the orbital moment, which opposes the spin and is usually larger."], "caution": "Some of these results are doubtful; see the notes after them.", "values": {"magnetic_order": "ferrimagnetic", "kind_of_order_is_decided_in_this_method": false, "net_moment_μB_per_formula_unit": 4.55, "magnetisation_T": 0.36, "site_moments_μB": {"Ce": -0.93, "Pu": 4.93, "P": -0.05}, "spin_polarisation_at_fermi_level_percent": 31, "with_spin_orbit": {"sizes_of_spin_moments_μB": {"Ce": 0.92, "Pu": 4.71}, "net_spin_moment_μB_per_formula_unit": 4.34}, "without_it_on_the_same_k_points": {"sizes_of_spin_moments_μB": {"Ce": 0.93, "Pu": 4.93}, "net_spin_moment_μB_per_formula_unit": 4.54}, "list_of_orders": null}, "structure": {"cell": {"a": 4.104, "c": 10.025}, "sites": [["Ce", "1a", 0, 0, 0], ["Pu", "1b", "1/3", "2/3", 0.3222], ["P", "1c", "2/3", "1/3", 0.1643], ["Br", "1a", 0, 0, 0.505], ["Br", "1b", "1/3", "2/3", 0.8127]], "relaxed_in": "r²SCAN+rVV10", "starting_structure": "a calculated one from the Open Quantum Materials Database"}, "ground_state": {"method": "r²SCAN+rVV10", "program": "dft", "energy_above_hull_meV_per_atom": 0}, "notes_on_the_results": {"notes": ["The magnetic order is undecided, since the states that were compared may fill their orbitals differently. The values are for the one that ends lowest. Spins are opposed in all of the Ce–Pu pairs at 4.01 Å and in none of the Ce–Ce pairs at 4.10 Å.", "This is the lowest state found from ten collinear starts. Some spins of a parallel start turned over by themselves, so there is no relaxed parallel state to compare with.", "Two rougher runs on one structure, from the same starting spins, ended 31 meV per atom apart, probably in different states of the electrons, so the differences between the crystal's magnetic orders are in doubt.", "Spin–orbit coupling takes the ground state's density of states at the Fermi level from 0.46 to 0.69 per eV per atom. So large a change may come from a sharp peak, and is then unreliable."]}}